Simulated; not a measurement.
{"formula": "Mg2V2O7", "space_group": "P-1", "property": "spin–orbit splittings at the band edges", "method": {"name": "r²SCAN with spin–orbit coupling", "program": "dft", "known_error": "In our tests on 11 semiconductors with no atom heavier than tellurium, r²SCAN's split-off energies were typically 5% under the measured ones (in Carrier and Wei, arXiv:cond-mat/0403409), while its gaps are usually too narrow, and its spin splittings have had only one test against measurement (Sakano et al., arXiv:1205.3005)."}, "notes": ["The bands, and so the gap, were made self-consistent with spin–orbit coupling, with no atom moved.", "The crystal has an inversion, which with time reversal keeps every level twofold, so no band's spins are split.", "Coordinates of k are in the reciprocal axes of the conventional cell.", "The remaining notes are on the crystal's structure and ground state.", "A real form can lie above another if it is made at high pressure or temperature. DFT can also misrank two forms, as r²SCAN puts rutile above anatase, and hcp Co above bcc.", "In our tests on thirteen oxides of pentavalent V, the gap in r²SCAN was from 13% narrower than the measured one to 30% wider, and more often wider."], "values": {"r²SCAN_gap_without_the_coupling_eV": 3.12, "r²SCAN_gap_with_the_coupling_eV": 3.11, "valence_top_at": "Γ", "conduction_bottom_at": "near k = (0.1, −0.06, 0.42)", "valence_spin_splitting_meV": 0, "valence_spin_splitting_coefficient_α_eV_Å": 0, "conduction_spin_splitting_meV": 0, "conduction_spin_splitting_coefficient_α_eV_Å": 0}, "structure": {"cell": {"a": 4.93, "b": 5.406, "c": 10.592, "alpha": 101.01, "beta": 102.39, "gamma": 98.56}, "sites": [["Mg", "2i", 0.012, 0.2896, 0.084], ["Mg", "2i", 0.074, 0.2869, 0.5832], ["V", "2i", 0.3575, 0.2906, 0.8634], ["V", "2i", 0.4621, 0.1523, 0.3598], ["O", "2i", 0.1323, 0.4598, 0.7862], ["O", "2i", 0.1925, 0.0783, 0.9329], ["O", "2i", 0.2094, 0.0543, 0.4378], ["O", "2i", 0.2642, 0.6148, 0.5402], ["O", "2i", 0.2929, 0.5812, 0.0448], ["O", "2i", 0.3172, 0.2636, 0.2344], ["O", "2i", 0.3982, 0.1195, 0.7095]], "relaxed_in": "r²SCAN", "starting_structure": "a measured one from the Crystallography Open Database"}, "ground_state": {"method": "r²SCAN", "program": "dft", "energy_above_hull_meV_per_atom": 9, "magnetic_order": "none"}, "notes_on_the_results": {"notes": ["Without the coupling, neither edge is a threefold level that lies clear of the other bands, so no split-off energy is given.", "The remaining notes are on the crystal's structure and ground state.", "The crystal lies 9 meV per atom above another structure of this formula, a measured one (COD 9009746) in space group P2_1/c."]}, "run_times": {"this_property": ["r²SCAN+SOC single point with band energies (22 atoms, 40 k-points, with a search for the band edges): 14 min on 16 vCPUs (Intel Xeon)."]}}